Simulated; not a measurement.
{"formula": "Y2Rh5InGa2", "space_group": "P4/mbm", "property": "orbital make-up of the electronic states", "method": {"name": "r²SCAN, with Löwdin's projections of the states", "program": "our DFT code", "known_error": "In our tests on 61 crystals, our DFT code and VASP agreed within 0.05 eV on a centre and 1 point on a share nine times in ten, but another choice of orbitals often changes a share by 10 to 60% of itself, and typically moves a centre by 0.1 eV, or by 0.3 for an early metal's d and 0.7 for a metal's p."}, "notes": ["Our DFT code projects the states on free atoms' orbitals, made orthogonal by Löwdin's method, and our own script averages over energy, so counts and shares are approximate.", "A shell's centre is the mean energy of the middle 80% of its filled states, over all its element's atoms, and its marks are the means around their 10% and 90% points. Its count includes its share of the bonds, so a formally empty shell has one too.", "Energies are from the Fermi level, and states are counted down to −12 eV, or −17 for Y 4d, In 5s, In 5p, Ga 4s and Ga 4p. A shell may have gaps between its marks, so its centre is a mean and needn't be a level. Weight in a distant band can pull a mark far out, and the centre too.", "Densities of states are of both spins, and are converged to about 5%, except beside narrow peaks and in dips. Those at the Fermi level are averaged over about 0.1 eV, so beside a steep edge they take in its tail.", "The rest of the states lies in shells that aren't named, such as most elements' outer s, or in no orbital, as between the atoms. Most metals' empty p shells aren't projected on, so their neighbours' counts and shares take in part of that weight.", "The d shell of Y is wide enough to take in part of the neighbours' states, so its weight in the filled states and at the Fermi level can be too high.", "These states are calculated without spin–orbit coupling, which would split In 5p."], "values": {"filled_shells": {"Y 4d": {"electrons_per_atom": 1.9, "centre_eV": -2.65, "lower_mark_eV": -6.0, "upper_mark_eV": -0.6}, "Rh 4d": {"electrons_per_atom": 8.4, "centre_eV": -2.25, "lower_mark_eV": -4.0, "upper_mark_eV": -0.9}, "In 5s": {"electrons_per_atom": 1.1, "centre_eV": -6.06, "lower_mark_eV": -7.3, "upper_mark_eV": -3.3}, "In 5p": {"electrons_per_atom": 2.1, "centre_eV": -2.77, "lower_mark_eV": -5.4, "upper_mark_eV": -0.5}, "Ga 4s": {"electrons_per_atom": 1.1, "centre_eV": -7.39, "lower_mark_eV": -8.6, "upper_mark_eV": -3.8}, "Ga 4p": {"electrons_per_atom": 2.1, "centre_eV": -3.31, "lower_mark_eV": -5.4, "upper_mark_eV": -0.9}}, "states_at_the_fermi_level_per_eV_per_atom": 0.43, "mean_states_per_eV_per_atom_in_ranges_from_the_fermi_level": {"−1.5 to 0 eV": 0.99, "−0.3 to 0 eV": 0.51, "0 to 0.3 eV": 0.29, "0 to 1.5 eV": 0.36}, "shares_at_the_fermi_level_percent": {"Rh 4d": 47, "Y 4d": 16, "Ga 4p": 12, "In 5p": 10, "Ga 4s": 1, "In 5s": 1, "the rest": 12}, "states_at_the_fermi_level_per_eV_per_atom_of_its_element": {"Y 4d": 0.34, "Rh 4d": 0.41, "In 5s": 0.038, "In 5p": 0.45, "Ga 4s": 0.03, "Ga 4p": 0.26}}, "structure": {"cell": {"a": 9.798, "c": 3.553}, "sites": [["Y", "4g", 0.1744, 0.6744, 0], ["Rh", "2c", 0, 0.5, 0.5], ["Rh", "8j", 0.0689, 0.2089, 0.5], ["In", "2a", 0, 0, 0], ["Ga", "4g", 0.3765, 0.8765, 0]], "relaxed_in": "r²SCAN", "starting_structure": "a calculated one from the Alexandria database"}, "ground_state": {"method": "r²SCAN", "program": "our DFT code", "energy_above_hull_meV_per_atom": 0, "magnetic_order": "none"}, "notes_on_the_results": {"notes": ["Within 1.5 eV of the Fermi level the density of states, per eV and atom and averaged over about 0.1 eV, is highest (1.87) at −1.45 eV. Within 1.5 eV of the Fermi level it is lowest (0.15) at +0.45 eV."]}, "run_times": {"this_property": ["Our DFT code, r²SCAN single point with density of states (20 atoms, 160 k-points, 931-point k-mesh for the density of states): 40 s on 16 vCPUs (AMD EPYC)."]}}